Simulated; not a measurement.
{"formula": "BaSr2Pt2", "space_group": "P4/mbm", "property": "plasma frequency and Fermi velocity", "method": {"name": "r²SCAN", "program": "The DFT code and BoltzTraP2 26.3.1", "known_error": "In our tests on 28 metals, its plasma frequencies missed the measured ones by 13% in the median and were mostly too high, most of all in the magnets Fe and FeSn, at 1.7 and 2.6 times the measured."}, "notes": ["BoltzTraP2 interpolated the bands from 475 irreducible k-points. The sums over the Fermi surface are at 300 K, without spin–orbit coupling. The plasma frequency is Drude's, unscreened. All electrons are taken to have one mean free path λ, which isn't calculated. Correlations that make electrons heavier are left out."], "structure": {"cell": {"a": 8.139, "c": 4.537}, "sites": [["Ba", "2a", 0, 0, 0], ["Sr", "4h", 0.1604, 0.6604, 0.5], ["Pt", "4g", 0.3795, 0.8795, 0]], "relaxed_in": "r²SCAN", "starting_structure": "a calculated one from the Alexandria database"}, "values": {"plasma_frequency_eV": 2.01, "rms_fermi_velocity_1e5_m_per_s": 4.95, "resistivity_times_mean_free_path_1e-16_ohm_m2": 61.1, "lowest_plasma_frequency_eV": 1.82, "highest_plasma_frequency_eV": 2.36, "resistivity_times_mean_free_path_along_best_axis_1e-16_ohm_m2": 48.1, "resistivity_times_mean_free_path_along_worst_axis_1e-16_ohm_m2": 70.7}, "ground_state": {"method": "r²SCAN", "program": "dft", "energy_above_hull_meV_per_atom": 70, "magnetic_order": "none"}, "notes_on_the_results": {"notes": ["The plasma frequency is 1.82 eV in the ab plane and 2.36 along c, with a root mean square of 2.01. On their own k-mesh, these sums have 0.19 states per eV and atom at the Fermi level.", "The resistivity times λ is 70.7 × 10⁻¹⁶ Ω m² in the ab plane and 48.1 along c, with a harmonic mean of 61.1."]}, "run_times": {"this_property": ["r²SCAN single point with band energies (10 atoms, 160 k-points, bands at 36 k-points): 37 s on 4 vCPUs (Intel Xeon).", "r²SCAN single point with band energies, 6 runs (10 atoms, 160 k-points): from 8 s (bands at 84 k-points) to 20 s (bands at 475 k-points) on 16 vCPUs (AMD EPYC), summing to 81 s.", "BoltzTraP2, band interpolation and Boltzmann transport, 4 runs (10 atoms, 4 bands): from 3 s (36 irreducible k-points) to 4 s (475 irreducible k-points) on 4 vCPUs (AMD EPYC), summing to 15 s.", "Together these used 25 vCPU-minutes."]}}